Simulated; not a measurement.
{"material": "amorphous SiO₂/largely crystalline HfO₂ with an oxide layer of Rb, at 10.9×10¹⁴ cations/cm²", "family": "thinner and thicker dipole layers between amorphous silica and largely crystalline hafnia", "design": {"dopant": "Rb", "codopant": null, "share": 50, "cations": 12}, "added_cations_1e14_per_cm2": {"Rb": 10.88}, "method": "Learned potentials made this structure. NEP89 quenched the two films, and PET-MAD relaxed them, and then, with every mass set to 25 u, melted the middle of the stack at 5000 K, held it at 3200 K for 4.5 ps, cooled it to 1400 K in 9 ps and then to 100 K, and relaxed it. r²SCAN at 500 eV (PAW, Γ point, dipole correction) then relaxed it for up to 12 steps, towards 0.12 eV/Å. Atoms tagged 0 stayed where the potentials put them, and those tagged 2 moved as one body. The undoped stacks' and crystalline oxides' values were calculated beforehand in the DFT code, with the same PAW files. A threshold shift is the vacuum step of a blank, which is the same stack with a layer of HfO₂, less this stack's. The blank's layer has as many cations as this one. What HSE06 adds to the blank is taken from a blank with eight. No cell was tested for whether bonds still join the silica to the hafnia.", "check_against_measurements": "At this dose the method failed its check. With La, Al and Y, mean shifts from the blank were 0.37 V off, where predicting no shift gives 0.29, though the three came out in the measured order. From the stack with no layer, which wasn't the check's zero, they were 0.20 V off. The measured values were interpolated or scaled from other doses, and the other elements and quantities are unchecked at this one. No measured shift was compared for Rb.", "limits": "There is no silicon channel, gate metal or fixed charge, and the layer was put at the interface by hand. The potentials have no explicit long-range electrostatics. PET-MAD's energies favour large dipoles more than r²SCAN's do, so it probably exaggerates differences between layers. The slab's free faces can set its gap. The melt's height is fixed by an assumed volume for each oxide, which the added thickness mostly repeats.", "note": "This is one small glass. Its step scatters from glass to glass by 0.6 to 1.2 V, depending on the layer, so only the mean of many is a prediction. A state's shares are as the DFT code divides it among the atoms, and another division would give other shares.", "zero_of_the_shifts": "The blank only adds HfO₂ to HfO₂, which should shift nothing, yet its vacuum step lies 0.41 ± 0.05 V from that of the stack with no layer, for an unknown cause. So the zero of these shifts is unsure by about that much, and those from the blank were mostly more negative than the measured ones.", "threshold_shift_of_all_cells_V": {"mean": -2.973, "standard_error": 0.124, "cells": 98, "mean_from_the_stack_with_no_layer": -2.576}, "r2SCAN": {"vacuum_step_hafnia_less_silica_eV": 3.038, "slab_gap_eV": 1.645, "highest_filled_state_shares": {"O": 0.95, "Si": 0.0, "Hf": 0.05, "Rb": 0.0}, "lowest_empty_state_shares": {"O": 0.69, "Si": 0.23, "Hf": 0.0, "Rb": 0.07}, "threshold_shift_V": -5.084, "largest_force_left_eV_per_angstrom": 0.114, "dopants": {"Rb": {"effective_coordination_number": 5.19, "oxygen_bond_angstrom": 2.836, "share_of_its_oxygens_on_Si": 0.72, "share_of_its_oxygens_on_Hf": 0.32}}, "Si_O_Si_bridges": 44, "oxygens_on_one_Si": 9, "O_O_bonds": 0}, "structure_from_the_learned_potentials": {"cell_angstrom": [10.5, 10.5, 31.0], "elements": "O O O O Si O O Si O O O Si O O Si O O Si O O O O O O O O O O Si O Si O Si O O Si O Si O O O O Si O Si O O Si O O Si Si Si O O Si O O O O O Si Si O Si Si O Si Si Si O O O O O O O O O O Hf Hf Hf Hf Hf O Hf O O Hf Hf O O O O O O O O Hf O O O Hf Hf O Hf O O Hf Hf O Hf O O Hf O O O O O O Hf O O Hf Hf Hf O O Hf Hf Hf O Hf O O O O O O O O O Rb Rb O O O Rb Rb O Rb Rb O Rb Rb Rb Rb Rb O Rb", "tags": "010000101011000010001100101101100111011101101010101010001111111000110110212121212221211122121222221122121221111222212111122112112111222211111221111111111111111111", "positions_angstrom": [[1.927, 1.31, 7.742], [7.998, 8.883, 12.768], [3.949, 4.829, 5.97], [0.362, 1.265, 5.621], [1.901, 1.433, 6.109], [4.692, 8.739, 5.486], [6.15, 6.891, 11.75], [2.369, 4.428, 6.1], [1.014, 1.912, 12.08], [0.579, 6.617, 7.544], [0.896, 6.671, 12.174], [7.863, 3.856, 17.139], [9.398, 4.539, 7.321], [5.057, 4.369, 8.171], [8.849, 8.543, 6.166], [2.846, 0.21, 5.594], [1.357, 9.911, 12.693], [0.757, 1.27, 8.858], [10.086, 7.746, 5.445], [2.122, 8.178, 5.965], [9.483, 0.387, 11.781], [8.744, 5.801, 11.674], [7.41, 8.107, 5.533], [7.438, 3.297, 8.547], [5.269, 2.693, 10.065], [5.612, 6.641, 6.78], [4.764, 7.951, 9.686], [3.547, 6.976, 12.032], [5.364, 5.053, 6.74], [0.358, 4.347, 11.706], [4.411, 2.799, 11.495], [6.166, 9.104, 7.604], [8.04, 3.655, 7.07], [2.932, 3.371, 11.065], [10.476, 5.212, 9.594], [8.798, 8.034, 9.369], [9.86, 1.13, 8.053], [0.642, 0.336, 11.679], [4.255, 1.168, 11.808], [0.754, 2.7, 9.639], [2.357, 2.89, 5.547], [8.217, 9.403, 10.028], [7.343, 6.175, 10.919], [6.804, 4.389, 6.259], [1.312, 3.198, 11.122], [1.598, 4.3, 7.556], [4.938, 9.213, 11.915], [5.981, 8.136, 6.297], [6.879, 0.511, 11.58], [1.528, 5.65, 5.346], [5.341, 0.124, 11.228], [9.491, 1.085, 6.466], [6.081, 3.845, 9.324], [8.904, 10.156, 6.014], [3.611, 9.394, 7.792], [0.962, 7.053, 6.027], [6.474, 4.13, 18.049], [10.043, 7.517, 10.245], [7.613, 6.912, 9.517], [0.958, 0.174, 10.029], [6.632, 4.783, 10.469], [8.173, 9.896, 11.608], [4.783, 7.694, 11.328], [8.875, 8.168, 7.74], [4.966, 9.235, 8.683], [0.256, 5.11, 8.059], [5.178, 3.409, 12.713], [10.365, 6.008, 11.07], [3.306, 9.262, 6.193], [2.301, 6.415, 13.088], [5.206, 0.034, 9.588], [8.444, 2.309, 6.246], [2.574, 6.58, 25.592], [4.226, 5.473, 19.94], [2.57, 1.331, 25.595], [0.27, 7.996, 19.72], [6.071, 9.02, 25.651], [7.829, 2.945, 19.964], [4.318, 1.371, 23.641], [7.82, 0.188, 20.012], [9.572, 5.209, 24.121], [4.322, 2.624, 25.225], [0.823, 7.873, 25.223], [9.57, 4.136, 20.143], [7.82, 7.873, 25.222], [2.612, 0.246, 21.924], [0.743, 6.829, 21.379], [9.554, 0.224, 22.032], [7.821, 1.373, 23.64], [0.822, 2.623, 25.224], [0.859, 1.542, 21.504], [2.572, 9.021, 25.654], [9.526, 7.988, 21.938], [0.823, 4.094, 23.835], [0.818, 1.372, 23.639], [2.572, 3.772, 25.652], [9.57, 6.577, 25.593], [7.819, 6.623, 23.638], [2.58, 2.762, 21.869], [2.713, 9.555, 19.94], [6.07, 6.58, 25.593], [9.572, 3.769, 25.646], [2.483, 7.928, 21.285], [2.574, 10.459, 24.126], [9.519, 9.362, 20.494], [6.071, 1.331, 25.595], [6.071, 5.21, 24.122], [2.21, 7.323, 14.402], [9.586, 5.436, 21.897], [7.799, 6.782, 21.545], [4.317, 1.624, 21.519], [7.821, 9.346, 23.835], [6.072, 10.46, 24.125], [9.572, 9.017, 25.646], [6.072, 3.771, 25.65], [7.836, 1.627, 21.5], [4.319, 6.621, 23.636], [2.561, 9.504, 18.064], [4.467, 0.237, 20.026], [0.939, 2.893, 19.887], [6.045, 5.451, 21.892], [4.321, 4.094, 23.835], [4.321, 7.872, 25.223], [6.09, 0.221, 22.029], [6.058, 2.731, 21.657], [7.822, 2.624, 25.223], [6.102, 9.381, 20.506], [6.105, 4.189, 20.113], [4.322, 9.344, 23.836], [2.571, 5.479, 21.988], [2.574, 4.144, 20.427], [4.288, 6.843, 21.43], [9.573, 10.459, 24.123], [0.825, 9.346, 23.836], [2.572, 5.209, 24.122], [7.821, 4.096, 23.834], [4.538, 8.23, 19.868], [9.256, 4.144, 18.058], [9.622, 2.702, 21.659], [6.057, 7.97, 21.904], [7.775, 8.217, 19.99], [9.572, 1.327, 25.596], [0.821, 6.62, 23.638], [7.843, 5.478, 20.029], [8.615, 2.836, 11.016], [5.746, 1.43, 17.961], [0.905, 5.389, 19.933], [7.911, 2.315, 16.624], [7.87, 4.883, 15.864], [2.673, 6.874, 17.688], [8.707, 6.857, 17.816], [2.525, 4.905, 13.518], [2.783, 2.505, 14.143], [5.509, 5.57, 14.359], [4.242, 2.978, 19.89], [10.213, 1.381, 17.844], [10.204, 4.841, 14.438], [5.337, 1.508, 6.981], [3.416, 9.534, 14.282], [10.212, 8.45, 14.139], [0.737, 0.079, 20.082], [7.28, 2.045, 14.129]]}, "structure_after_r2SCAN": {"cell_angstrom": [10.5, 10.5, 31.0], "elements": "O O O O Si O O Si O O O Si O O Si O O Si O O O O O O O O O O Si O Si O Si O O Si O Si O O O O Si O Si O O Si O O Si Si Si O O Si O O O O O Si Si O Si Si O Si Si Si O O O O O O O O O O Hf Hf Hf Hf Hf O Hf O O Hf Hf O O O O O O O O Hf O O O Hf Hf O Hf O O Hf Hf O Hf O O Hf O O O O O O Hf O O Hf Hf Hf O O Hf Hf Hf O Hf O O O O O O O O O Rb Rb O O O Rb Rb O Rb Rb O Rb Rb Rb Rb Rb O Rb", "tags": "010000101011000010001100101101100111011101101010101010001111111000110110212121212221211122121222221122121221111222212111122112112111222211111221111111111111111111", "positions_angstrom": [[1.927, 1.31, 7.742], [8.084, 8.688, 12.337], [3.949, 4.829, 5.97], [0.362, 1.265, 5.621], [1.901, 1.433, 6.109], [4.692, 8.739, 5.486], [6.047, 6.873, 11.816], [2.369, 4.428, 6.1], [1.079, 1.956, 12.081], [0.579, 6.617, 7.544], [0.86, 6.719, 12.127], [7.736, 3.942, 16.469], [9.398, 4.539, 7.321], [5.057, 4.369, 8.171], [8.849, 8.543, 6.166], [2.846, 0.21, 5.594], [1.408, 9.94, 12.69], [0.757, 1.27, 8.858], [10.086, 7.746, 5.445], [2.122, 8.178, 5.965], [9.518, 0.444, 11.855], [8.742, 5.853, 11.636], [7.41, 8.107, 5.533], [7.438, 3.297, 8.547], [5.355, 2.764, 10.109], [5.612, 6.641, 6.78], [4.743, 7.973, 9.694], [3.455, 7.048, 11.963], [5.364, 5.053, 6.74], [0.367, 4.382, 11.657], [4.388, 2.855, 11.481], [6.166, 9.104, 7.604], [8.04, 3.655, 7.07], [2.946, 3.378, 10.909], [10.416, 5.222, 9.57], [8.839, 8.153, 9.372], [9.86, 1.13, 8.053], [0.686, 0.386, 11.704], [4.305, 1.219, 11.783], [0.743, 2.707, 9.625], [2.357, 2.89, 5.547], [8.463, 9.661, 9.843], [7.334, 6.345, 10.989], [6.804, 4.389, 6.259], [1.338, 3.235, 11.108], [1.598, 4.3, 7.556], [4.938, 9.248, 11.927], [5.981, 8.136, 6.297], [6.923, 0.491, 11.514], [1.528, 5.65, 5.346], [5.361, 0.139, 11.228], [9.491, 1.085, 6.466], [6.116, 3.927, 9.343], [8.904, 10.156, 6.014], [3.611, 9.394, 7.792], [0.962, 7.053, 6.027], [6.295, 4.348, 17.227], [10.07, 7.532, 10.174], [7.535, 7.217, 9.649], [0.959, 0.197, 10.042], [6.699, 4.956, 10.363], [8.261, 9.953, 11.458], [4.74, 7.732, 11.347], [8.875, 8.168, 7.74], [4.966, 9.235, 8.683], [0.256, 5.11, 8.059], [5.055, 3.522, 12.712], [10.338, 6.035, 11.053], [3.306, 9.262, 6.193], [2.258, 6.439, 13.02], [5.208, 0.043, 9.577], [8.444, 2.309, 6.246], [2.384, 6.824, 24.772], [4.031, 5.715, 19.119], [2.38, 1.575, 24.775], [-0.015, 8.165, 18.846], [5.882, 9.264, 24.831], [7.646, 3.187, 19.166], [4.129, 1.614, 22.821], [7.62, 0.416, 19.198], [9.383, 5.453, 23.301], [4.133, 2.867, 24.405], [0.634, 8.116, 24.403], [9.396, 4.368, 19.376], [7.631, 8.117, 24.402], [2.445, 0.479, 21.058], [0.534, 7.068, 20.567], [9.365, 0.468, 21.196], [7.632, 1.617, 22.82], [0.633, 2.866, 24.404], [0.667, 1.758, 20.691], [2.383, 9.264, 24.834], [9.339, 8.238, 21.123], [0.634, 4.338, 23.015], [0.628, 1.615, 22.819], [2.383, 4.016, 24.832], [9.381, 6.821, 24.773], [7.63, 6.866, 22.818], [2.394, 2.997, 21.075], [2.572, 9.85, 19.135], [5.881, 6.823, 24.773], [9.383, 4.012, 24.826], [2.266, 8.173, 20.378], [2.385, 10.703, 23.306], [9.313, 9.584, 19.667], [5.882, 1.574, 24.775], [5.882, 5.453, 23.302], [2.148, 7.307, 14.353], [9.393, 5.683, 21.074], [7.601, 7.021, 20.735], [4.143, 1.872, 20.721], [7.632, 9.59, 23.015], [5.882, 10.703, 23.305], [9.383, 9.261, 24.826], [5.883, 4.015, 24.83], [7.656, 1.853, 20.689], [4.13, 6.864, 22.816], [2.404, 9.932, 17.215], [4.315, 0.495, 19.211], [0.775, 3.097, 19.068], [5.845, 5.699, 21.06], [4.132, 4.337, 23.015], [4.132, 8.115, 24.403], [5.904, 0.476, 21.21], [5.871, 2.984, 20.853], [7.633, 2.867, 24.403], [5.92, 9.622, 19.709], [5.916, 4.419, 19.344], [4.132, 9.588, 23.016], [2.389, 5.744, 21.167], [2.39, 4.367, 19.648], [4.09, 7.084, 20.612], [9.384, 10.702, 23.303], [0.636, 9.589, 23.016], [2.383, 5.452, 23.302], [7.632, 4.339, 23.014], [4.345, 8.485, 19.031], [9.136, 4.393, 17.275], [9.451, 2.941, 20.852], [5.852, 8.21, 21.09], [7.564, 8.437, 19.178], [9.383, 1.57, 24.776], [0.632, 6.864, 22.818], [7.651, 5.708, 19.222], [8.693, 2.928, 10.935], [5.458, 1.649, 17.144], [0.727, 5.603, 19.139], [7.822, 2.354, 16.151], [7.756, 4.793, 15.066], [2.202, 7.118, 17.196], [8.29, 7.047, 17.029], [2.508, 4.912, 13.362], [2.859, 2.617, 14.363], [5.26, 5.61, 14.522], [4.055, 3.211, 19.069], [10.288, 1.54, 17.04], [10.365, 4.879, 14.614], [5.234, 1.566, 7.212], [3.319, 9.586, 14.584], [10.173, 8.498, 14.049], [0.556, 0.269, 19.278], [7.27, 2.35, 13.731]]}, "run_times": ["melt and quench of 2 cells with the learned potential PET-MAD, 64 runs (162 atoms): 3,650 to 7,437 s each on 4 vCPUs (AMD EPYC).", "r²SCAN relaxation, 106 runs (162 atoms): 187 to 972 s each on 16 vCPUs (AMD EPYC, Intel Xeon).", "HSE06 single point, 4 runs (162 atoms): 448 to 1,031 s each on 16 vCPUs (AMD EPYC, Intel Xeon).", "r²SCAN relaxation (162 atoms): 435 s on 16 vCPUs (AMD EPYC)."]}